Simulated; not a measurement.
{"material": "amorphous La₀.₇Nb₀.₃O₁.₈ on GaN", "family": "amorphous insulators on GaN and silicon carbide", "design": {"channel": "GaN", "host": "La", "guest": "Nb", "share": 0.3, "nitrogen": 0}, "what": "one periodic stack of amorphous La₀.₇Nb₀.₃O₁.₈ and GaN(0001), with two interfaces", "formula": "Ga120La25Nb11H18N120O74", "method": "Quenched from the melt with the learned potential PET-MAD, and partly relaxed in r²SCAN with the channel's inner planes held. The barriers use this stack's line-up, HSE06 edges for the channel, and dielectric-dependent PBE0 edges for the vibrating glass. The channel is two mirrored halves, whose backs are capped with hydrogen and face each other across a gap.", "check_against_measurements": {"summary": "Barriers for holes were compared with 18 photoemission values from three groups, mostly of simple oxides on GaN. A change of insulator within one group's values was 0.63 eV off, against 1.03 eV for predicting no change, but among the metal oxides alone it was hardly better than predicting no change. Barriers for electrons failed the same check (1.6 eV off, no better than no change), and oxynitrides, the interface's own dipole and the other properties are unchecked.", "properties": {"barrier for holes": {"bar": "missed, with an error in a change of 0.63 eV, where 0.5 was allowed and predicting no change gives 1.03", "least_change_taken_as_resolved": "0.65 eV"}}, "failed": {"barrier for electrons": "an error in a change of 1.63 eV, against a bar of 0.50 and 1.60 for predicting no change"}}, "known_limit": "Against 12 measured cases on GaN and SiC, ten of this method's conduction edges were within about 0.8 eV, as often high as low. MgO's was about 3 eV too low, and that of an oxide of Al and Ti 1.5 eV too high. So a change in the barrier for electrons between insulators was no better than predicting none.", "caveats": ["By our own rule, a cell is partly crystallised if its cations' strongest Bragg peak is over half a perfect crystal's. Glassy ones have 0.15 to 0.4 of it, and some lie between.", "The hybrid's gaps of these glasses can miss those of real films by about 2 eV either way. Silica's is 9.9 eV against a measured 8.9 (Afanas'ev and Stesmans, 2000), and MgO's barriers on GaN are 2.3 eV for holes and 0.1 for electrons, against a measured 1.2 and 2.8 (Supardan and colleagues, 2019)."], "against_photoemission": "This very pair wasn't compared. In the check's La₂O₃ on GaN, the barrier for holes is 0.97 eV below one group's measured value. This design may miss by another amount.", "quench_ps": 13.8, "partly_crystallised": false, "strongest_bragg_peak_of_the_cations": 0.33, "barriers_ev": {"electrons": 1.572, "holes": 0.652}, "r2scan_gap_at_one_k_point_ev": 2.199, "largest_force_left_ev_angstrom": 0.066, "structure_from_learned_potential": {"lattice_angstrom": [[9.567, 5.524, 0.0], [-9.567, 5.524, 0.0], [0.0, 0.0, 47.662]], "sites_fractional": [["Ga", 0.0029, 0.5025, 0.5894], ["Ga", 0.1754, 0.8384, 0.5884], ["Ga", 0.9951, 0.008, 0.5886], ["Ga", 0.1687, 0.3398, 0.5914], ["Ga", 0.3354, 0.6673, 0.58], ["Ga", 0.3287, 0.1657, 0.5915], ["Ga", 0.507, 0.5029, 0.5886], ["Ga", 0.6673, 0.8293, 0.5881], ["Ga", 0.5077, 0.0031, 0.5884], ["Ga", 0.6558, 0.3263, 0.5895], ["Ga", 0.8391, 0.6699, 0.5868], ["Ga", 0.835, 0.1725, 0.5893], ["N", 0.1682, 0.6686, 0.5744], ["N", 0.3401, 0.0061, 0.5758], ["N", 0.1669, 0.1723, 0.5764], ["N", 0.3388, 0.5015, 0.5752], ["N", 0.503, 0.8335, 0.5744], ["N", 0.4933, 0.3315, 0.5757], ["N", 0.6705, 0.6666, 0.5742], ["N", 0.8266, 0.0011, 0.5749], ["N", 0.6691, 0.1698, 0.5745], ["N", 0.831, 0.497, 0.5765], ["N", 0.0065, 0.8403, 0.5759], ["N", 0.0042, 0.3373, 0.5758], ["Ga", 0.1646, 0.6667, 0.533], ["Ga", 0.3347, 0.002, 0.5347], ["Ga", 0.1674, 0.1677, 0.5351], ["Ga", 0.3337, 0.4972, 0.5335], ["Ga", 0.5026, 0.8357, 0.533], ["Ga", 0.4989, 0.3321, 0.5346], ["Ga", 0.6668, 0.6665, 0.5336], ["Ga", 0.8327, 0.0008, 0.5342], ["Ga", 0.6676, 0.1676, 0.5341], ["Ga", 0.8323, 0.4985, 0.5347], ["Ga", 0.0011, 0.835, 0.5344], ["Ga", 0.0007, 0.3334, 0.5348], ["N", 0.0, 0.5, 0.5208], ["N", 0.1667, 0.8333, 0.5208], ["N", 0.0, 0.0, 0.5208], ["N", 0.1667, 0.3333, 0.5208], ["N", 0.3333, 0.6667, 0.5208], ["N", 0.3333, 0.1667, 0.5208], ["N", 0.5, 0.5, 0.5208], ["N", 0.6667, 0.8333, 0.5208], ["N", 0.5, 0.0, 0.5208], ["N", 0.6667, 0.3333, 0.5208], ["N", 0.8333, 0.6667, 0.5208], ["N", 0.8333, 0.1667, 0.5208], ["Ga", 0.0, 0.5, 0.4797], ["Ga", 0.1667, 0.8333, 0.4797], ["Ga", 0.0, 0.0, 0.4797], ["Ga", 0.1667, 0.3333, 0.4797], ["Ga", 0.3333, 0.6667, 0.4797], ["Ga", 0.3333, 0.1667, 0.4797], ["Ga", 0.5, 0.5, 0.4797], ["Ga", 0.6667, 0.8333, 0.4797], ["Ga", 0.5, 0.0, 0.4797], ["Ga", 0.6667, 0.3333, 0.4797], ["Ga", 0.8333, 0.6667, 0.4797], ["Ga", 0.8333, 0.1667, 0.4797], ["N", 0.1667, 0.6667, 0.4663], ["N", 0.3333, 1.0, 0.4663], ["N", 0.1667, 0.1667, 0.4663], ["N", 0.3333, 0.5, 0.4663], ["N", 0.5, 0.8333, 0.4663], ["N", 0.5, 0.3333, 0.4663], ["N", 0.6667, 0.6667, 0.4663], ["N", 0.8333, 1.0, 0.4663], ["N", 0.6667, 0.1667, 0.4663], ["N", 0.8333, 0.5, 0.4663], ["N", 0.0, 0.8333, 0.4663], ["N", 1.0, 0.3333, 0.4663], ["Ga", 0.1667, 0.6667, 0.4252], ["Ga", 0.3333, 1.0, 0.4252], ["Ga", 0.1667, 0.1667, 0.4252], ["Ga", 0.3333, 0.5, 0.4252], ["Ga", 0.5, 0.8333, 0.4252], ["Ga", 0.5, 0.3333, 0.4252], ["Ga", 0.6667, 0.6667, 0.4252], ["Ga", 0.8333, 1.0, 0.4252], ["Ga", 0.6667, 0.1667, 0.4252], ["Ga", 0.8333, 0.5, 0.4252], ["Ga", 0.0, 0.8333, 0.4252], ["Ga", 1.0, 0.3333, 0.4252], ["N", 0.0, 0.5, 0.4118], ["N", 0.1667, 0.8333, 0.4118], ["N", 0.0, 0.0, 0.4118], ["N", 0.1667, 0.3333, 0.4118], ["N", 0.3333, 0.6667, 0.4118], ["N", 0.3333, 0.1667, 0.4118], ["N", 0.5, 0.5, 0.4118], ["N", 0.6667, 0.8333, 0.4118], ["N", 0.5, 0.0, 0.4118], ["N", 0.6667, 0.3333, 0.4118], ["N", 0.8333, 0.6667, 0.4118], ["N", 0.8333, 0.1667, 0.4118], ["Ga", 0.0, 0.5, 0.3707], ["Ga", 0.1667, 0.8333, 0.3707], ["Ga", 0.0, 0.0, 0.3707], ["Ga", 0.1667, 0.3333, 0.3707], ["Ga", 0.3333, 0.6667, 0.3707], ["Ga", 0.3333, 0.1667, 0.3707], ["Ga", 0.5, 0.5, 0.3707], ["Ga", 0.6667, 0.8333, 0.3707], ["Ga", 0.5, 0.0, 0.3707], ["Ga", 0.6667, 0.3333, 0.3707], ["Ga", 0.8333, 0.6667, 0.3707], ["Ga", 0.8333, 0.1667, 0.3707], ["N", 0.1667, 0.6667, 0.3573], ["N", 0.3333, 1.0, 0.3573], ["N", 0.1667, 0.1667, 0.3573], ["N", 0.3333, 0.5, 0.3573], ["N", 0.5, 0.8333, 0.3573], ["N", 0.5, 0.3333, 0.3573], ["N", 0.6667, 0.6667, 0.3573], ["N", 0.8333, 1.0, 0.3573], ["N", 0.6667, 0.1667, 0.3573], ["N", 0.8333, 0.5, 0.3573], ["N", 0.0, 0.8333, 0.3573], ["N", 1.0, 0.3333, 0.3573], ["H", 0.3333, 1.0, 0.3359], ["H", 0.1667, 0.1667, 0.3359], ["H", 0.3333, 0.5, 0.3359], ["H", 0.5, 0.8333, 0.3359], ["H", 0.6667, 0.6667, 0.3359], ["H", 0.6667, 0.1667, 0.3359], ["H", 0.8333, 0.5, 0.3359], ["H", 0.0, 0.8333, 0.3359], ["H", 1.0, 0.3333, 0.3359], ["Ga", 0.999, 0.5042, 0.0004], ["Ga", 0.1673, 0.837, 0.998], ["Ga", 0.9949, 0.9971, 0.9967], ["Ga", 0.1612, 0.3354, 0.9997], ["Ga", 0.3294, 0.6637, 0.0074], ["Ga", 0.3316, 0.1653, 0.998], ["Ga", 0.4947, 0.5001, 0.9984], ["Ga", 0.6664, 0.8319, 0.0086], ["Ga", 0.4986, 0.9977, 0.9981], ["Ga", 0.6646, 0.3334, 0.0068], ["Ga", 0.8281, 0.6657, 0.9978], ["Ga", 0.8337, 0.172, 0.9996], ["N", 0.1668, 0.6714, 0.014], ["N", 0.3349, 0.0009, 0.0128], ["N", 0.1636, 0.1661, 0.0119], ["N", 0.3299, 0.4978, 0.0145], ["N", 0.4981, 0.8319, 0.0142], ["N", 0.4967, 0.334, 0.0129], ["N", 0.6629, 0.6634, 0.014], ["N", 0.8315, 0.0022, 0.0134], ["N", 0.6626, 0.1643, 0.0135], ["N", 0.8304, 0.5019, 0.0139], ["N", 0.997, 0.8317, 0.0119], ["N", 0.9968, 0.3368, 0.0143], ["Ga", 0.1649, 0.6678, 0.0553], ["Ga", 0.3331, 0.0002, 0.0537], ["Ga", 0.1662, 0.1661, 0.0533], ["Ga", 0.3327, 0.4977, 0.0554], ["Ga", 0.4994, 0.8346, 0.0563], ["Ga", 0.4975, 0.3326, 0.0547], ["Ga", 0.6667, 0.6638, 0.0552], ["Ga", 0.8366, 0.0028, 0.055], ["Ga", 0.6664, 0.165, 0.055], ["Ga", 0.8345, 0.5018, 0.0551], ["Ga", 0.9998, 0.8337, 0.0532], ["Ga", 0.0002, 0.3341, 0.0546], ["N", 0.0, 0.5, 0.0679], ["N", 0.1667, 0.8333, 0.0679], ["N", 0.0, 0.0, 0.0679], ["N", 0.1667, 0.3333, 0.0679], ["N", 0.3333, 0.6667, 0.0679], ["N", 0.3333, 0.1667, 0.0679], ["N", 0.5, 0.5, 0.0679], ["N", 0.6667, 0.8333, 0.0679], ["N", 0.5, 0.0, 0.0679], ["N", 0.6667, 0.3333, 0.0679], ["N", 0.8333, 0.6667, 0.0679], ["N", 0.8333, 0.1667, 0.0679], ["Ga", 0.0, 0.5, 0.109], ["Ga", 0.1667, 0.8333, 0.109], ["Ga", 0.0, 0.0, 0.109], ["Ga", 0.1667, 0.3333, 0.109], ["Ga", 0.3333, 0.6667, 0.109], ["Ga", 0.3333, 0.1667, 0.109], ["Ga", 0.5, 0.5, 0.109], ["Ga", 0.6667, 0.8333, 0.109], ["Ga", 0.5, 0.0, 0.109], ["Ga", 0.6667, 0.3333, 0.109], ["Ga", 0.8333, 0.6667, 0.109], ["Ga", 0.8333, 0.1667, 0.109], ["N", 0.1667, 0.6667, 0.1224], ["N", 0.3333, 1.0, 0.1224], ["N", 0.1667, 0.1667, 0.1224], ["N", 0.3333, 0.5, 0.1224], ["N", 0.5, 0.8333, 0.1224], ["N", 0.5, 0.3333, 0.1224], ["N", 0.6667, 0.6667, 0.1224], ["N", 0.8333, 1.0, 0.1224], ["N", 0.6667, 0.1667, 0.1224], ["N", 0.8333, 0.5, 0.1224], ["N", 0.0, 0.8333, 0.1224], ["N", 1.0, 0.3333, 0.1224], ["Ga", 0.1667, 0.6667, 0.1635], ["Ga", 0.3333, 1.0, 0.1635], ["Ga", 0.1667, 0.1667, 0.1635], ["Ga", 0.3333, 0.5, 0.1635], ["Ga", 0.5, 0.8333, 0.1635], ["Ga", 0.5, 0.3333, 0.1635], ["Ga", 0.6667, 0.6667, 0.1635], ["Ga", 0.8333, 1.0, 0.1635], ["Ga", 0.6667, 0.1667, 0.1635], ["Ga", 0.8333, 0.5, 0.1635], ["Ga", 0.0, 0.8333, 0.1635], ["Ga", 1.0, 0.3333, 0.1635], ["N", 0.0, 0.5, 0.1769], ["N", 0.1667, 0.8333, 0.1769], ["N", 0.0, 0.0, 0.1769], ["N", 0.1667, 0.3333, 0.1769], ["N", 0.3333, 0.6667, 0.1769], ["N", 0.3333, 0.1667, 0.1769], ["N", 0.5, 0.5, 0.1769], ["N", 0.6667, 0.8333, 0.1769], ["N", 0.5, 0.0, 0.1769], ["N", 0.6667, 0.3333, 0.1769], ["N", 0.8333, 0.6667, 0.1769], ["N", 0.8333, 0.1667, 0.1769], ["Ga", 0.0, 0.5, 0.218], ["Ga", 0.1667, 0.8333, 0.218], ["Ga", 0.0, 0.0, 0.218], ["Ga", 0.1667, 0.3333, 0.218], ["Ga", 0.3333, 0.6667, 0.218], ["Ga", 0.3333, 0.1667, 0.218], ["Ga", 0.5, 0.5, 0.218], ["Ga", 0.6667, 0.8333, 0.218], ["Ga", 0.5, 0.0, 0.218], ["Ga", 0.6667, 0.3333, 0.218], ["Ga", 0.8333, 0.6667, 0.218], ["Ga", 0.8333, 0.1667, 0.218], ["N", 0.1667, 0.6667, 0.2314], ["N", 0.3333, 1.0, 0.2314], ["N", 0.1667, 0.1667, 0.2314], ["N", 0.3333, 0.5, 0.2314], ["N", 0.5, 0.8333, 0.2314], ["N", 0.5, 0.3333, 0.2314], ["N", 0.6667, 0.6667, 0.2314], ["N", 0.8333, 1.0, 0.2314], ["N", 0.6667, 0.1667, 0.2314], ["N", 0.8333, 0.5, 0.2314], ["N", 0.0, 0.8333, 0.2314], ["N", 1.0, 0.3333, 0.2314], ["H", 0.3333, 1.0, 0.2528], ["H", 0.1667, 0.1667, 0.2528], ["H", 0.3333, 0.5, 0.2528], ["H", 0.5, 0.8333, 0.2528], ["H", 0.6667, 0.6667, 0.2528], ["H", 0.6667, 0.1667, 0.2528], ["H", 0.8333, 0.5, 0.2528], ["H", 0.0, 0.8333, 0.2528], ["H", 1.0, 0.3333, 0.2528], ["La", 0.586, 0.8945, 0.7673], ["O", 0.806, 0.8264, 0.6728], ["O", 0.835, 0.1083, 0.8433], ["O", 0.2146, 0.8679, 0.6827], ["O", 0.8204, 0.6409, 0.8929], ["La", 0.205, 0.828, 0.7296], ["La", 0.6159, 0.5533, 0.9252], ["O", 0.1813, 0.8478, 0.9598], ["O", 0.0056, 0.541, 0.9635], ["O", 0.1227, 0.9947, 0.7394], ["O", 0.336, 0.162, 0.9597], ["O", 0.858, 0.3974, 0.7314], ["Nb", 0.6725, 0.2775, 0.8974], ["O", 0.4902, 0.0099, 0.8168], ["O", 0.0286, 0.2801, 0.7853], ["O", 0.9981, 0.5414, 0.6896], ["Nb", 0.6955, 0.6622, 0.65], ["O", 0.7046, 0.3698, 0.8268], ["O", 0.7104, 0.1335, 0.7693], ["O", 0.4645, 0.8012, 0.8669], ["O", 0.2564, 0.2472, 0.7585], ["O", 0.0899, 0.0762, 0.6866], ["O", 0.6163, 0.2919, 0.6273], ["O", 0.1501, 0.3542, 0.9622], ["O", 0.8248, 0.3314, 0.8742], ["La", 0.7212, 0.9964, 0.6537], ["O", 0.6701, 0.7865, 0.9119], ["O", 0.8425, 0.6884, 0.6261], ["O", 0.5367, 0.307, 0.7774], ["O", 0.5995, 0.8221, 0.8179], ["O", 0.3803, 0.1787, 0.7047], ["La", 0.9882, 0.6972, 0.9314], ["Nb", 0.6252, 0.4616, 0.8084], ["La", 0.2026, 0.6769, 0.6572], ["O", 0.3043, 0.152, 0.6311], ["La", 0.8232, 0.2584, 0.8094], ["O", 0.3616, 0.7401, 0.7915], ["Nb", 0.2144, 0.1667, 0.7163], ["O", 0.229, 0.6988, 0.8357], ["O", 0.1706, 0.8545, 0.8929], ["La", 0.3571, 0.0027, 0.9303], ["O", 0.2099, 0.3934, 0.6285], ["La", 0.3425, 0.09, 0.7922], ["O", 0.6573, 0.7915, 0.6269], ["O", 0.5853, 0.0879, 0.9065], ["La", 0.9855, 0.373, 0.9333], ["O", 0.654, 0.8973, 0.715], ["O", 0.9735, 0.999, 0.9589], ["La", 0.439, 0.0646, 0.6571], ["La", 0.8805, 0.9156, 0.7196], ["La", 0.8151, 0.3688, 0.6511], ["O", 0.1722, 0.3457, 0.8973], ["La", 0.9178, 0.5792, 0.8588], ["O", 0.7629, 0.5546, 0.6745], ["La", 0.0558, 0.9137, 0.6499], ["O", 0.1428, 0.8224, 0.7867], ["O", 0.6857, 0.5945, 0.7776], ["O", 0.0757, 0.1042, 0.8633], ["O", 0.5108, 0.9682, 0.961], ["La", 0.341, 0.3578, 0.6562], ["O", 0.1056, 0.0533, 0.7995], ["La", 0.6162, 0.2001, 0.7319], ["Nb", 0.9801, 0.2065, 0.8681], ["La", 0.4886, 0.4615, 0.7463], ["O", 0.3052, 0.0745, 0.8438], ["La", 0.3475, 0.3162, 0.8669], ["O", 0.6596, 0.1683, 0.6816], ["O", 0.0625, 0.567, 0.9009], ["O", 0.8304, 0.1802, 0.962], ["O", 0.7512, 0.3768, 0.9291], ["O", 0.9673, 0.0171, 0.6259], ["Nb", 0.0551, 0.142, 0.7717], ["O", 0.6486, 0.4328, 0.7215], ["O", 0.8353, 0.1937, 0.6277], ["O", 0.0144, 0.8328, 0.8442], ["O", 0.4492, 0.4059, 0.8217], ["O", 0.7992, 0.6514, 0.9603], ["O", 0.4779, 0.5062, 0.9616], ["O", 0.0154, 0.1654, 0.7316], ["Nb", 0.4828, 0.7263, 0.7013], ["O", 0.5342, 0.9856, 0.6256], ["Nb", 0.8413, 0.5393, 0.711], ["O", 0.4859, 0.6686, 0.7404], ["La", 0.7086, 0.9873, 0.9333], ["O", 0.2004, 0.8424, 0.6266], ["O", 0.9226, 0.7117, 0.7283], ["La", 0.1547, 0.1822, 0.9358], ["O", 0.4635, 0.5478, 0.8794], ["O", 0.2681, 0.3594, 0.7073], ["O", 0.4181, 0.983, 0.7503], ["O", 0.0717, 0.3771, 0.8491], ["La", 0.6602, 0.7468, 0.8654], ["La", 0.2477, 0.5741, 0.8781], ["O", 0.7471, 0.6308, 0.8312], ["Nb", 0.4429, 0.8342, 0.829], ["O", 0.9778, 0.5374, 0.8084], ["La", 0.087, 0.4247, 0.726], ["O", 0.2809, 0.641, 0.7047], ["O", 0.5245, 0.6062, 0.6805], ["O", 0.2561, 0.1156, 0.8994], ["O", 0.5456, 0.3376, 0.8899], ["O", 0.5377, 0.5135, 0.6281], ["O", 0.8695, 0.9581, 0.7695], ["La", 0.9132, 0.8046, 0.7983], ["O", 0.4692, 0.8408, 0.6733], ["Nb", 0.1554, 0.6648, 0.795], ["Nb", 0.1556, 0.9742, 0.867], ["O", 0.1379, 0.6027, 0.7572], ["O", 0.8988, 0.1513, 0.9048], ["O", 0.0201, 0.5283, 0.6274]]}, "structure_after_r2scan": {"lattice_angstrom": [[9.567, 5.524, 0.0], [-9.567, 5.524, 0.0], [0.0, 0.0, 47.662]], "sites_fractional": [["Ga", 0.003, 0.5007, 0.5895], ["Ga", 0.1771, 0.8367, 0.5885], ["Ga", 0.9968, 0.0068, 0.5885], ["Ga", 0.1703, 0.339, 0.5915], ["Ga", 0.3366, 0.6664, 0.5806], ["Ga", 0.3305, 0.1644, 0.5915], ["Ga", 0.5089, 0.5022, 0.5889], ["Ga", 0.6683, 0.8274, 0.5889], ["Ga", 0.5092, 0.0019, 0.5887], ["Ga", 0.6569, 0.3252, 0.5897], ["Ga", 0.8399, 0.6689, 0.587], ["Ga", 0.8359, 0.1704, 0.5896], ["N", 0.1688, 0.6667, 0.5743], ["N", 0.3415, 0.0049, 0.5757], ["N", 0.1687, 0.1718, 0.5763], ["N", 0.3406, 0.5009, 0.5752], ["N", 0.5044, 0.8324, 0.5745], ["N", 0.4949, 0.3308, 0.5756], ["N", 0.6718, 0.6659, 0.5742], ["N", 0.8275, 0.9994, 0.575], ["N", 0.6705, 0.1688, 0.5745], ["N", 0.8318, 0.4962, 0.5763], ["N", 0.008, 0.8391, 0.5758], ["N", 0.0053, 0.3358, 0.5758], ["Ga", 0.1647, 0.6665, 0.5333], ["Ga", 0.335, 0.002, 0.5349], ["Ga", 0.1677, 0.1679, 0.5353], ["Ga", 0.3339, 0.4972, 0.5338], ["Ga", 0.5028, 0.8356, 0.5334], ["Ga", 0.499, 0.3321, 0.5349], ["Ga", 0.6671, 0.6665, 0.5339], ["Ga", 0.8324, 0.0005, 0.5345], ["Ga", 0.6678, 0.1675, 0.5344], ["Ga", 0.8323, 0.4984, 0.535], ["Ga", 0.0013, 0.8349, 0.5346], ["Ga", 0.0008, 0.3331, 0.535], ["N", 0.0, 0.5, 0.5208], ["N", 0.1667, 0.8333, 0.5208], ["N", 0.0, 0.0, 0.5208], ["N", 0.1667, 0.3333, 0.5208], ["N", 0.3333, 0.6667, 0.5208], ["N", 0.3333, 0.1667, 0.5208], ["N", 0.5, 0.5, 0.5208], ["N", 0.6667, 0.8333, 0.5208], ["N", 0.5, 0.0, 0.5208], ["N", 0.6667, 0.3333, 0.5208], ["N", 0.8333, 0.6667, 0.5208], ["N", 0.8333, 0.1667, 0.5208], ["Ga", 0.0, 0.5, 0.4797], ["Ga", 0.1667, 0.8333, 0.4797], ["Ga", 0.0, 0.0, 0.4797], ["Ga", 0.1667, 0.3333, 0.4797], ["Ga", 0.3333, 0.6667, 0.4797], ["Ga", 0.3333, 0.1667, 0.4797], ["Ga", 0.5, 0.5, 0.4797], ["Ga", 0.6667, 0.8333, 0.4797], ["Ga", 0.5, 0.0, 0.4797], ["Ga", 0.6667, 0.3333, 0.4797], ["Ga", 0.8333, 0.6667, 0.4797], ["Ga", 0.8333, 0.1667, 0.4797], ["N", 0.1667, 0.6667, 0.4663], ["N", 0.3333, 1.0, 0.4663], ["N", 0.1667, 0.1667, 0.4663], ["N", 0.3333, 0.5, 0.4663], ["N", 0.5, 0.8333, 0.4663], ["N", 0.5, 0.3333, 0.4663], ["N", 0.6667, 0.6667, 0.4663], ["N", 0.8333, 1.0, 0.4663], ["N", 0.6667, 0.1667, 0.4663], ["N", 0.8333, 0.5, 0.4663], ["N", 0.0, 0.8333, 0.4663], ["N", 1.0, 0.3333, 0.4663], ["Ga", 0.1667, 0.6667, 0.4252], ["Ga", 0.3333, 1.0, 0.4252], ["Ga", 0.1667, 0.1667, 0.4252], ["Ga", 0.3333, 0.5, 0.4252], ["Ga", 0.5, 0.8333, 0.4252], ["Ga", 0.5, 0.3333, 0.4252], ["Ga", 0.6667, 0.6667, 0.4252], ["Ga", 0.8333, 1.0, 0.4252], ["Ga", 0.6667, 0.1667, 0.4252], ["Ga", 0.8333, 0.5, 0.4252], ["Ga", 0.0, 0.8333, 0.4252], ["Ga", 1.0, 0.3333, 0.4252], ["N", 0.0, 0.5, 0.4118], ["N", 0.1667, 0.8333, 0.4118], ["N", 0.0, 0.0, 0.4118], ["N", 0.1667, 0.3333, 0.4118], ["N", 0.3333, 0.6667, 0.4118], ["N", 0.3333, 0.1667, 0.4118], ["N", 0.5, 0.5, 0.4118], ["N", 0.6667, 0.8333, 0.4118], ["N", 0.5, 0.0, 0.4118], ["N", 0.6667, 0.3333, 0.4118], ["N", 0.8333, 0.6667, 0.4118], ["N", 0.8333, 0.1667, 0.4118], ["Ga", 0.0, 0.5, 0.3707], ["Ga", 0.1667, 0.8333, 0.3707], ["Ga", 0.0, 0.0, 0.3707], ["Ga", 0.1667, 0.3333, 0.3707], ["Ga", 0.3333, 0.6667, 0.3707], ["Ga", 0.3333, 0.1667, 0.3707], ["Ga", 0.5, 0.5, 0.3707], ["Ga", 0.6667, 0.8333, 0.3707], ["Ga", 0.5, 0.0, 0.3707], ["Ga", 0.6667, 0.3333, 0.3707], ["Ga", 0.8333, 0.6667, 0.3707], ["Ga", 0.8333, 0.1667, 0.3707], ["N", 0.1667, 0.6667, 0.3573], ["N", 0.3333, 1.0, 0.3573], ["N", 0.1667, 0.1667, 0.3573], ["N", 0.3333, 0.5, 0.3573], ["N", 0.5, 0.8333, 0.3573], ["N", 0.5, 0.3333, 0.3573], ["N", 0.6667, 0.6667, 0.3573], ["N", 0.8333, 1.0, 0.3573], ["N", 0.6667, 0.1667, 0.3573], ["N", 0.8333, 0.5, 0.3573], ["N", 0.0, 0.8333, 0.3573], ["N", 1.0, 0.3333, 0.3573], ["H", 0.3333, 1.0, 0.3359], ["H", 0.1667, 0.1667, 0.3359], ["H", 0.3333, 0.5, 0.3359], ["H", 0.5, 0.8333, 0.3359], ["H", 0.6667, 0.6667, 0.3359], ["H", 0.6667, 0.1667, 0.3359], ["H", 0.8333, 0.5, 0.3359], ["H", 0.0, 0.8333, 0.3359], ["H", 1.0, 0.3333, 0.3359], ["Ga", 0.9995, 0.5021, 0.9999], ["Ga", 0.1672, 0.8361, 0.9979], ["Ga", 0.9929, 0.9938, 0.9969], ["Ga", 0.1604, 0.3321, 0.9988], ["Ga", 0.3299, 0.6626, 0.0062], ["Ga", 0.33, 0.1644, 0.9973], ["Ga", 0.4955, 0.5024, 0.9978], ["Ga", 0.6664, 0.8306, 0.0078], ["Ga", 0.4976, 0.9961, 0.9977], ["Ga", 0.6651, 0.3333, 0.0056], ["Ga", 0.8284, 0.6637, 0.9976], ["Ga", 0.8328, 0.1693, 0.9991], ["N", 0.1673, 0.6702, 0.0138], ["N", 0.3347, 0.0009, 0.0127], ["N", 0.1623, 0.1636, 0.0119], ["N", 0.3283, 0.4959, 0.0142], ["N", 0.498, 0.8307, 0.0143], ["N", 0.4969, 0.3345, 0.0122], ["N", 0.6644, 0.6634, 0.0142], ["N", 0.831, 0.0009, 0.0137], ["N", 0.6621, 0.1639, 0.0132], ["N", 0.8314, 0.5002, 0.0139], ["N", 0.9967, 0.8297, 0.0122], ["N", 0.9966, 0.3346, 0.0139], ["Ga", 0.1652, 0.6678, 0.0548], ["Ga", 0.3331, 0.0004, 0.0533], ["Ga", 0.166, 0.1659, 0.053], ["Ga", 0.3322, 0.4975, 0.0549], ["Ga", 0.4992, 0.8343, 0.0558], ["Ga", 0.4975, 0.3327, 0.054], ["Ga", 0.6669, 0.664, 0.0549], ["Ga", 0.8362, 0.0025, 0.0548], ["Ga", 0.6662, 0.1651, 0.0544], ["Ga", 0.8344, 0.5015, 0.0547], ["Ga", 0.9998, 0.8333, 0.0531], ["Ga", 0.0001, 0.3338, 0.0541], ["N", 0.0, 0.5, 0.0679], ["N", 0.1667, 0.8333, 0.0679], ["N", 0.0, 0.0, 0.0679], ["N", 0.1667, 0.3333, 0.0679], ["N", 0.3333, 0.6667, 0.0679], ["N", 0.3333, 0.1667, 0.0679], ["N", 0.5, 0.5, 0.0679], ["N", 0.6667, 0.8333, 0.0679], ["N", 0.5, 0.0, 0.0679], ["N", 0.6667, 0.3333, 0.0679], ["N", 0.8333, 0.6667, 0.0679], ["N", 0.8333, 0.1667, 0.0679], ["Ga", 0.0, 0.5, 0.109], ["Ga", 0.1667, 0.8333, 0.109], ["Ga", 0.0, 0.0, 0.109], ["Ga", 0.1667, 0.3333, 0.109], ["Ga", 0.3333, 0.6667, 0.109], ["Ga", 0.3333, 0.1667, 0.109], ["Ga", 0.5, 0.5, 0.109], ["Ga", 0.6667, 0.8333, 0.109], ["Ga", 0.5, 0.0, 0.109], ["Ga", 0.6667, 0.3333, 0.109], ["Ga", 0.8333, 0.6667, 0.109], ["Ga", 0.8333, 0.1667, 0.109], ["N", 0.1667, 0.6667, 0.1224], ["N", 0.3333, 1.0, 0.1224], ["N", 0.1667, 0.1667, 0.1224], ["N", 0.3333, 0.5, 0.1224], ["N", 0.5, 0.8333, 0.1224], ["N", 0.5, 0.3333, 0.1224], ["N", 0.6667, 0.6667, 0.1224], ["N", 0.8333, 1.0, 0.1224], ["N", 0.6667, 0.1667, 0.1224], ["N", 0.8333, 0.5, 0.1224], ["N", 0.0, 0.8333, 0.1224], ["N", 1.0, 0.3333, 0.1224], ["Ga", 0.1667, 0.6667, 0.1635], ["Ga", 0.3333, 1.0, 0.1635], ["Ga", 0.1667, 0.1667, 0.1635], ["Ga", 0.3333, 0.5, 0.1635], ["Ga", 0.5, 0.8333, 0.1635], ["Ga", 0.5, 0.3333, 0.1635], ["Ga", 0.6667, 0.6667, 0.1635], ["Ga", 0.8333, 1.0, 0.1635], ["Ga", 0.6667, 0.1667, 0.1635], ["Ga", 0.8333, 0.5, 0.1635], ["Ga", 0.0, 0.8333, 0.1635], ["Ga", 1.0, 0.3333, 0.1635], ["N", 0.0, 0.5, 0.1769], ["N", 0.1667, 0.8333, 0.1769], ["N", 0.0, 0.0, 0.1769], ["N", 0.1667, 0.3333, 0.1769], ["N", 0.3333, 0.6667, 0.1769], ["N", 0.3333, 0.1667, 0.1769], ["N", 0.5, 0.5, 0.1769], ["N", 0.6667, 0.8333, 0.1769], ["N", 0.5, 0.0, 0.1769], ["N", 0.6667, 0.3333, 0.1769], ["N", 0.8333, 0.6667, 0.1769], ["N", 0.8333, 0.1667, 0.1769], ["Ga", 0.0, 0.5, 0.218], ["Ga", 0.1667, 0.8333, 0.218], ["Ga", 0.0, 0.0, 0.218], ["Ga", 0.1667, 0.3333, 0.218], ["Ga", 0.3333, 0.6667, 0.218], ["Ga", 0.3333, 0.1667, 0.218], ["Ga", 0.5, 0.5, 0.218], ["Ga", 0.6667, 0.8333, 0.218], ["Ga", 0.5, 0.0, 0.218], ["Ga", 0.6667, 0.3333, 0.218], ["Ga", 0.8333, 0.6667, 0.218], ["Ga", 0.8333, 0.1667, 0.218], ["N", 0.1667, 0.6667, 0.2314], ["N", 0.3333, 1.0, 0.2314], ["N", 0.1667, 0.1667, 0.2314], ["N", 0.3333, 0.5, 0.2314], ["N", 0.5, 0.8333, 0.2314], ["N", 0.5, 0.3333, 0.2314], ["N", 0.6667, 0.6667, 0.2314], ["N", 0.8333, 1.0, 0.2314], ["N", 0.6667, 0.1667, 0.2314], ["N", 0.8333, 0.5, 0.2314], ["N", 0.0, 0.8333, 0.2314], ["N", 1.0, 0.3333, 0.2314], ["H", 0.3333, 1.0, 0.2528], ["H", 0.1667, 0.1667, 0.2528], ["H", 0.3333, 0.5, 0.2528], ["H", 0.5, 0.8333, 0.2528], ["H", 0.6667, 0.6667, 0.2528], ["H", 0.6667, 0.1667, 0.2528], ["H", 0.8333, 0.5, 0.2528], ["H", 0.0, 0.8333, 0.2528], ["H", 1.0, 0.3333, 0.2528], ["La", 0.59, 0.8826, 0.7684], ["O", 0.812, 0.8237, 0.6723], ["O", 0.835, 0.1009, 0.8428], ["O", 0.2065, 0.8537, 0.6829], ["O", 0.8171, 0.6217, 0.8933], ["La", 0.2101, 0.8218, 0.7303], ["La", 0.6143, 0.5441, 0.925], ["O", 0.1785, 0.8462, 0.96], ["O", 0.01, 0.5327, 0.9629], ["O", 0.1245, 0.987, 0.7397], ["O", 0.3312, 0.1616, 0.9591], ["O", 0.863, 0.3931, 0.7338], ["Nb", 0.6716, 0.2664, 0.898], ["O", 0.4898, 0.998, 0.8168], ["O", 0.0433, 0.277, 0.7829], ["O", 0.9934, 0.5241, 0.6899], ["Nb", 0.6993, 0.6555, 0.6508], ["O", 0.7167, 0.358, 0.8275], ["O", 0.7201, 0.1213, 0.7693], ["O", 0.4656, 0.7895, 0.8674], ["O", 0.2662, 0.237, 0.7583], ["O", 0.0966, 0.0701, 0.6862], ["O", 0.6188, 0.2901, 0.6272], ["O", 0.1463, 0.3397, 0.9613], ["O", 0.8354, 0.3165, 0.8781], ["La", 0.7207, 0.9895, 0.6546], ["O", 0.6734, 0.7757, 0.9115], ["O", 0.8451, 0.6849, 0.6259], ["O", 0.5531, 0.2934, 0.7762], ["O", 0.6023, 0.8111, 0.8185], ["O", 0.3824, 0.1595, 0.7046], ["La", 0.9889, 0.689, 0.9312], ["Nb", 0.6306, 0.442, 0.8081], ["La", 0.1995, 0.6676, 0.6581], ["O", 0.3081, 0.1489, 0.6308], ["La", 0.8401, 0.2549, 0.8078], ["O", 0.3659, 0.7245, 0.7927], ["Nb", 0.2205, 0.1576, 0.7162], ["O", 0.2307, 0.6914, 0.836], ["O", 0.1613, 0.8498, 0.8944], ["La", 0.3534, 0.001, 0.9298], ["O", 0.2148, 0.3933, 0.6285], ["La", 0.3505, 0.0858, 0.7935], ["O", 0.6583, 0.788, 0.6272], ["O", 0.5787, 0.076, 0.9062], ["La", 0.9789, 0.3618, 0.932], ["O", 0.6568, 0.8891, 0.7145], ["O", 0.9614, 0.9823, 0.9596], ["La", 0.438, 0.0561, 0.658], ["La", 0.8861, 0.9099, 0.7192], ["La", 0.8145, 0.3619, 0.6517], ["O", 0.1603, 0.3342, 0.8966], ["La", 0.9156, 0.5645, 0.8585], ["O", 0.7665, 0.5524, 0.6746], ["La", 0.0565, 0.9078, 0.6496], ["O", 0.1527, 0.819, 0.7861], ["O", 0.6885, 0.5781, 0.7777], ["O", 0.069, 0.0923, 0.8638], ["O", 0.5034, 0.9592, 0.9611], ["La", 0.344, 0.3523, 0.6561], ["O", 0.1112, 0.0448, 0.7995], ["La", 0.6215, 0.188, 0.7329], ["Nb", 0.9753, 0.1997, 0.8685], ["La", 0.4921, 0.451, 0.7466], ["O", 0.3005, 0.0598, 0.8444], ["La", 0.3467, 0.3027, 0.8662], ["O", 0.6628, 0.1595, 0.6813], ["O", 0.0648, 0.5615, 0.9009], ["O", 0.8252, 0.1682, 0.9617], ["O", 0.7394, 0.358, 0.931], ["O", 0.9726, 0.016, 0.6257], ["Nb", 0.0629, 0.1303, 0.7712], ["O", 0.649, 0.4203, 0.7203], ["O", 0.8361, 0.1882, 0.6278], ["O", 0.0077, 0.8204, 0.8443], ["O", 0.4488, 0.3693, 0.8201], ["O", 0.7968, 0.6369, 0.9605], ["O", 0.4845, 0.5314, 0.9617], ["O", 0.0239, 0.1595, 0.7309], ["Nb", 0.484, 0.7186, 0.7015], ["O", 0.5357, 0.9825, 0.6257], ["Nb", 0.8433, 0.5296, 0.7122], ["O", 0.4886, 0.6578, 0.7401], ["La", 0.7016, 0.9718, 0.9327], ["O", 0.2038, 0.8372, 0.6264], ["O", 0.9239, 0.7034, 0.7292], ["La", 0.1348, 0.1619, 0.934], ["O", 0.4613, 0.5341, 0.8785], ["O", 0.28, 0.3515, 0.7071], ["O", 0.4255, 0.971, 0.7503], ["O", 0.0671, 0.367, 0.8475], ["La", 0.6602, 0.7334, 0.8642], ["La", 0.2472, 0.5642, 0.8775], ["O", 0.7435, 0.613, 0.831], ["Nb", 0.4443, 0.8239, 0.8295], ["O", 0.9797, 0.5389, 0.8075], ["La", 0.0891, 0.4138, 0.7273], ["O", 0.2811, 0.6288, 0.7044], ["O", 0.5299, 0.6032, 0.68], ["O", 0.2564, 0.1125, 0.8993], ["O", 0.5489, 0.3292, 0.8887], ["O", 0.5415, 0.5102, 0.6279], ["O", 0.876, 0.9471, 0.7691], ["La", 0.9155, 0.7877, 0.7972], ["O", 0.4666, 0.8336, 0.6737], ["Nb", 0.1615, 0.6605, 0.7951], ["Nb", 0.1476, 0.9643, 0.8668], ["O", 0.1462, 0.5971, 0.7575], ["O", 0.897, 0.1303, 0.9057], ["O", 0.0181, 0.5216, 0.6274]]}, "definitions": "The barrier for holes is the channel's valence edge less the insulator's, and that for electrons is the insulator's conduction edge less the channel's. By our own rule, the glass's valence edge passes over one filled level for every 20 anions, which in oxides usually puts it 0.2 to 0.7 eV under the highest, and with nitrogen can put it further. Its conduction edge passes over up to as many empty levels that are spread over fewer than ten atoms.", "run_times": ["r²SCAN and HSE06 on the channel's crystal (4 atoms): 11 s on 16 vCPUs (Intel Xeon).", "melt, quench and vibrations of the glass with PET-MAD, 6 runs (95 atoms): 1,487 to 1,831 s each on 4 vCPUs (AMD EPYC, Intel Xeon).", "r²SCAN relaxation of the glass in the DFT code, 6 runs (95 atoms): 283 to 873 s each on 16 vCPUs (AMD EPYC, Intel Xeon).", "levels of the glass in the DFT code, once with HSE06 and twice with dielectric-dependent PBE0, 6 runs (95 atoms): 254 to 528 s each on 16 vCPUs (AMD EPYC, Intel Xeon).", "melt and quench of the insulator on the channel with PET-MAD, 10 runs (278 atoms): 680 to 1,361 s each on 16 vCPUs (AMD EPYC, Intel Xeon).", "r²SCAN relaxation of the stack in the DFT code, 10 runs (368 atoms): 489 to 1,665 s each on 16 vCPUs (Intel Xeon)."]}